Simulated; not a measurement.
{"formula": "GaAlN2", "space_group": "P-4m2", "property": "spin–orbit splittings at the band edges", "method": {"name": "r²SCAN with spin–orbit coupling", "program": "dft", "known_error": "In our tests on 11 semiconductors with no atom heavier than tellurium, r²SCAN's split-off energies were typically 5% under the measured ones (in Carrier and Wei, arXiv:cond-mat/0403409), while its gaps are usually too narrow, and its spin splittings have had only one test against measurement (Sakano et al., arXiv:1205.3005)."}, "notes": ["The bands, and so the gap, were made self-consistent with spin–orbit coupling, with no atom moved.", "The remaining notes are on the crystal's structure and ground state.", "The gap in r²SCAN is typically 20 to 30% too narrow, by our tests."], "caution": "The crystal's structure or ground state is in some doubt; see the notes after the results.", "values": {"r²SCAN_gap_without_the_coupling_eV": 3.37, "r²SCAN_gap_with_the_coupling_eV": 3.36, "valence_top_at": "Γ", "conduction_bottom_at": "Γ", "valence_spin_splitting_meV": 0, "valence_spin_splitting_coefficient_α_eV_Å": "under 0.05", "conduction_spin_splitting_meV": 0, "conduction_spin_splitting_coefficient_α_eV_Å": "under 0.05"}, "structure": {"cell": {"a": 3.139, "c": 4.423}, "sites": [["Ga", "1a", 0, 0, 0], ["Al", "1c", 0.5, 0.5, 0.5], ["N", "2g", 0, 0.5, 0.2609]], "relaxed_in": "r²SCAN", "starting_structure": "a calculated one from the Open Quantum Materials Database"}, "ground_state": {"method": "r²SCAN", "program": "dft", "energy_above_hull_meV_per_atom": 16, "magnetic_order": "none"}, "notes_on_the_results": {"notes": ["Without the coupling, the valence edge at Γ has three levels within 213 meV. With it, the second pair of levels there lies 10 meV lower than the first, and the third 219 meV lower. The closest fit to one threefold level has a split-off energy of 16 meV. That doesn't count as a value, since unrelated levels can fit so small an energy by chance.", "Without the coupling, the conduction edge isn't a threefold level that lies clear of the other bands, so it gets no split-off energy.", "Spins at the valence edge: the band's two branches lie within 1 meV of each other. Near Γ they have no splitting that is linear in k, or one with a coefficient under 0.05 eV Å.", "Spins at the conduction edge: the band's two branches lie within 1 meV of each other. Near Γ they have no splitting that is linear in k, or one with a coefficient under 0.05 eV Å.", "The remaining notes are on the crystal's structure and ground state.", "Another structure of this formula, one from the Materials Project in space group P3m1, lies 8 meV per atom below the crystal."]}, "run_times": {"this_property": ["r²SCAN+SOC single point with band energies (4 atoms, 192 k-points, with a search for the band edges over many further k-points): 7 s on 4 vCPUs (AMD EPYC)."]}}